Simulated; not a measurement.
{"formula": "SrPt2InSn", "space_group": "P4/nmm", "property": "optical response and colour of a metal", "method": {"name": "r²SCAN", "program": "dft", "known_error": "In our tests on 21 metals, its reflectance near 633 nm missed the measured one by 4 percentage points in the median, but by 19 to 28 in copper, TiN and AuAl₂, and in an earlier test by 38 in VN."}, "notes": ["The spectrum is that of independent particles, without local fields or spin–orbit coupling. The free electrons' damping isn't calculated, but taken as 0.1 eV. The transitions between bands are smeared by 0.1 eV, and their lifetimes, which would smooth peaks and dips, are left out.", "A reflectance is a flat surface's at normal incidence, and the colour is that of its mirror reflection in daylight. They and ε are means over polarisations. The film is free-standing and has that mean ε, and the sunlight is AM1.5G. The sphere is far smaller than the wavelength, and a value for a range is a mean over photon energy. The dip is the lowest clear local minimum from 390 to 750 nm, and its place is only rough.", "The lowest plasmon is taken as the first energy at which ε₁ rises through zero with an ε₂ under 2, or under 5 if that zero is sharp. The strongest peak of energy loss can lie far higher. Over 8 eV ε₁ often grazes zero, so the plasmon can be many eV wide, and another zero could have counted. Its energy hasn't been tested against measurement."], "caution": "The crystal's structure or ground state is in some doubt; see the notes after the results.", "structure": {"origin_choice": 2, "cell": {"a": 4.624, "c": 10.872}, "sites": [["Sr", "2c", 0.25, 0.25, 0.2418], ["Pt", "2a", 0.75, 0.25, 0], ["Pt", "2c", 0.25, 0.25, 0.6354], ["In", "2b", 0.75, 0.25, 0.5], ["Sn", "2c", 0.25, 0.25, 0.8773]], "relaxed_in": "r²SCAN", "starting_structure": "a guess, made by putting other elements into a known structure and scaling its cell"}, "values": {"unscreened_plasma_energy_of_free_electrons_eV": 4.88, "least_unscreened_plasma_energy_over_polarisations_eV": 4.09, "polarisation_of_plasmon_and_onset": "across c", "lowest_plasmon_eV": 11.86, "interband_onset_eV": null, "reflectance_percent": {"450 nm": 45, "550 nm": 61, "633 nm": 58, "650 nm": 61}, "permittivity_at_633_nm": {"ε1": -6.1, "ε2": 9.6}, "dip_in_reflectance": {"wavelength_nm": 620, "reflectance_percent": 57}, "interband_ε2": {"0.5 eV": 73, "0.75 eV": 53, "1 eV": 29, "1.25 eV": 19, "1.5 eV": 15, "2 eV": 9.7, "3 eV": 7.2, "5 eV": 5.9}, "plasmonic_quality_−ε1/ε2_at_633_nm": 0.64, "colour_CIELAB": {"L*": 82, "a*": -8, "b*": 12, "C*": 14}, "sunlight_absorbed_by_an_opaque_piece_percent": 34, "daylight_through_a_10_nm_film_percent": 37, "width_of_hyperbolic_range_eV": 0.0, "absorption_of_a_small_sphere_in_water_um2_per_um3": {"400 to 700 nm": 30, "700 to 1350 nm": 5.6}, "mean_interband_ε2_from_800_to_2500_nm": 35}, "ground_state": {"method": "r²SCAN", "program": "dft", "energy_above_hull_meV_per_atom": 14, "magnetic_order": "none"}, "notes_on_the_results": {"notes": ["The free electrons' plasma energy is 4.88 eV (5.2 across c and 4.1 along c). The plasmon is given for light polarised across c, where the crystal conducts best. That polarisation's ε₁ first rises through zero at 4.32 eV, but with an ε₂ of 4.9 that is too damped to count as a plasmon. With such a loss a zero counts only if its width is under a fifth of its energy, and this one's width is 3.09 eV. The lowest zero that is sharp, or has little loss, is the plasmon at 11.86 eV.", "For light polarised across c, the ε₂ of the transitions between bands is already over 1 at 0.3 eV, the lowest energy that is looked at, so no onset is given. A clear window, in which it stays under 1 just above the plasmon, is looked for only where the plasmon lies under 5 eV.", "At 633 nm, by axis, ε is −2.3 + 10i across c and −14 + 8.0i along c. Depending on the polarisation, it reflects 48% across c and 78% along c, a contrast of 30 points.", "Between 0.5 and 5 eV, a small sphere of it in water absorbs with its most prominent peak at 2.65 eV, where its cross-section for each volume is 55 μm² per μm³ and ε is −3.2 + 2.8i for the polarisation that absorbs most. The sphere's plasmon needs ε₁ near −3.5 and a small ε₂.", "From 5.19 eV to 6.08 eV, ε₁ is negative for one polarisation and positive for another, and that is the widest of several such stretches. But to count as hyperbolic it has to be larger in size than ε₂ in both, and no such range is 0.05 eV wide. Within that stretch it comes nearest at 5.80 eV, where ε is 0.43 + 5.0i across c and −0.60 + 5.7i along c.", "The remaining notes are on the crystal's structure and ground state.", "The crystal lies 14 meV per atom above another structure of this formula, one from OQMD in space group P2_1/m."]}, "run_times": {"this_property": ["r²SCAN single point with independent-particle optics (10 atoms, 256 k-points, 128-point k-mesh for the optics, 174 bands, k·p interpolation between the k-points): 3.2 min on 4 vCPUs (Intel Xeon)."]}}